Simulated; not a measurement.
{"formula": "RbPu2Cl7", "space_group": "Cmmm", "property": "electric field gradients and quadrupole couplings", "method": {"name": "r²SCAN+U (U = 1 eV on Pu)", "program": "dft", "known_error": "In our tests on 74 crystals, none a known magnet or with a U, 83 quadrupole couplings lay typically 10% from the measured ones, but small ones can be far off, and in four salts with nearly degenerate d orbitals Fe's Mössbauer splittings were mostly 1.6 to 3 times too large."}, "notes": ["The gradients are for atoms at rest. Vzz is the tensor's principal value of largest size. A coupling is the size of eQVzz/h, for the isotope's tabulated quadrupole moment Q (Stone, IAEA, INDC(NDS)-0833, 2021). A site's number counts its element's sites in the structure's order.", "Spin–orbit coupling is left out, which can move the gradients at and beside Pu. In our tests it moved some heavy elements' by next to nothing, and Bi's in Bi₂Se₃ by over half.", "The gradients are those of the magnetic state, whose order, uneven filling of the orbitals or slight distortion can give a site a gradient or an asymmetry that the structure's symmetry forbids. Where it makes a site's atoms differ, the largest is given. An NQR line leaves out the hyperfine field of that order, which would split it.", "The remaining notes are on the crystal's structure and ground state.", "With spin–orbit coupling a gap in r²SCAN+U is usually too narrow, so it needn't be nearer the real one than the gap without.", "r²SCAN+U can choose the wrong magnetic order, or give one to a crystal that really has none."], "caution": "The crystal's structure or ground state is in some doubt; see the notes after the results.", "values": {"sites": {"Rb": {"Vzz_1e21_V_per_m2": -1.83, "asymmetry": 0.57, "isotope": "87Rb", "quadrupole_coupling_size_MHz": 5.89, "highest_NQR_line_MHz": 3.1}, "Pu": {"Vzz_1e21_V_per_m2": null}, "Cl1": {"Vzz_1e21_V_per_m2": 7.08, "asymmetry": 0.73, "Vzz_axis": "along b (towards a neighbouring Pu)", "isotope": "35Cl", "quadrupole_coupling_size_MHz": 14.0, "highest_NQR_line_MHz": 7.59}, "Cl2": {"Vzz_1e21_V_per_m2": 7.37, "asymmetry": 0.13, "Vzz_axis": "along c (towards a neighbouring Pu)", "isotope": "35Cl", "quadrupole_coupling_size_MHz": 14.6, "highest_NQR_line_MHz": 7.3}, "Cl3": {"Vzz_1e21_V_per_m2": 2.65, "asymmetry": 0.16, "Vzz_axis": "at 39° to its shortest bond (to Pu)", "isotope": "35Cl", "quadrupole_coupling_size_MHz": 5.24, "highest_NQR_line_MHz": 2.63}}}, "structure": {"cell": {"a": 8.707, "b": 14.015, "c": 5.429}, "sites": [["Rb", "2a", 0, 0, 0], ["Pu", "4j", 0, 0.3036, 0.5], ["Cl", "2c", 0.5, 0, 0.5], ["Cl", "4i", 0, 0.2903, 0], ["Cl", "8q", 0.1872, 0.1388, 0.5]], "relaxed_in": "r²SCAN+U (U = 1 eV on Pu)", "starting_structure": "a calculated one from the Alexandria database"}, "ground_state": {"method": "r²SCAN+U", "program": "dft", "energy_above_hull_meV_per_atom": 36, "magnetic_order": "antiferromagnetic"}, "notes_on_the_results": {"notes": ["In 10²¹ V/m², Vzz comes out as −4.26 (asymmetry 0.57) at Pu. That isn't given as a value, since the f shell may be partly filled, and this calculation can't be relied on for which of its orbitals are filled.", "By Löwdin's projections, Cl1's p orbital along the axis of Vzz holds 1.73 electrons, and the two across it 1.84 each on average; Cl2's p orbital along the axis of Vzz holds 1.71 electrons, and the two across it 1.85 each on average; Cl3's p orbital along the axis of Vzz holds 1.77 electrons, and the two across it 1.85 each on average. These counts move charge from anions to cations, so they compare only between sites with like neighbours, and to about 0.03 electron. In our tests an imbalance of under 0.2 electron followed the gradient poorly.", "The remaining notes are on the crystal's structure and ground state.", "The ground state's moments on plutonium are the spins alone, without the orbital moments that spin–orbit coupling brings. The real moments on plutonium, and their order, may be quite different, or they may vanish.", "The electrons with a U may settle in several states, and this is the lowest that a search found in this cell."]}, "run_times": {"this_property": ["r²SCAN+U single point with electric field gradients (20 atoms, 90 k-points, spin-polarised): 2.0 min on 16 vCPUs (Intel Xeon).", "r²SCAN+U single point (20 atoms, 90 k-points, spin-polarised): 2.1 min on 16 vCPUs (Intel Xeon).", "Together these used 66 vCPU-minutes."]}}